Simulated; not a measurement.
{"formula": "Tl4TiS4", "space_group": "P2_1/c", "property": "electric field gradients and quadrupole couplings", "method": {"name": "r²SCAN+rVV10", "program": "dft", "known_error": "In our tests on 74 crystals, 83 quadrupole couplings of various elements lay typically 10% from the measured ones, and within 25% four times in five, though small ones can be far off."}, "notes": ["The gradients are for atoms at rest. Vzz is the tensor's principal value of largest size. A coupling is the size of eQVzz/h, for the isotope's tabulated quadrupole moment Q (Stone, IAEA, INDC(NDS)-0833, 2021). A site's number counts its element's sites in the structure's order.", "Spin–orbit coupling is left out, which can move the gradients at and beside Tl. In our tests it moved some heavy elements' by next to nothing, and Bi's in Bi₂Se₃ by over half.", "We haven't compared a gradient at Tl1, Tl2, Tl3 and Tl4 with measurement, so the known error doesn't cover it.", "The remaining notes are on the crystal's structure and ground state.", "The gap in r²SCAN+rVV10 is typically 20 to 30% too narrow, by our tests.", "With spin–orbit coupling a gap in r²SCAN+rVV10 is usually too narrow, so it needn't be nearer the real one than the gap without."], "caution": "Some of these results are doubtful; see the notes after them.", "values": {"sites": {"Tl1": {"Vzz_1e21_V_per_m2": 5.85, "asymmetry": 0.97}, "Tl2": {"Vzz_1e21_V_per_m2": -7.57, "asymmetry": 0.85}, "Tl3": {"Vzz_1e21_V_per_m2": -10.2, "asymmetry": 0.68}, "Tl4": {"Vzz_1e21_V_per_m2": -11.0, "asymmetry": 0.61}, "Ti": {"Vzz_1e21_V_per_m2": 0.86, "asymmetry": 0.63, "Vzz_axis": "at 61° to its shortest bond (to S)", "isotope": "49Ti", "quadrupole_coupling_size_MHz": 5.12, "highest_NQR_line_MHz": 1.05}, "S1": {"Vzz_1e21_V_per_m2": 2.48, "asymmetry": 0.96, "isotope": "33S", "quadrupole_coupling_size_MHz": 4.16, "highest_NQR_line_MHz": 2.38}, "S2": {"Vzz_1e21_V_per_m2": -2.73, "asymmetry": 0.54, "isotope": "33S", "quadrupole_coupling_size_MHz": 4.58, "highest_NQR_line_MHz": 2.4}, "S3": {"Vzz_1e21_V_per_m2": -3.33, "asymmetry": 0.67, "isotope": "33S", "quadrupole_coupling_size_MHz": 5.59, "highest_NQR_line_MHz": 3.0}, "S4": {"Vzz_1e21_V_per_m2": 3.16, "asymmetry": 1.0, "isotope": "33S", "quadrupole_coupling_size_MHz": 5.3, "highest_NQR_line_MHz": 3.06}}}, "structure": {"cell": {"a": 8.313, "b": 8.178, "c": 15.227, "beta": 104.56}, "sites": [["Tl", "4e", 0.0285, -0.0011, 0.1259], ["Tl", "4e", 0.1906, 0.6035, 0.1299], ["Tl", "4e", 0.3879, 0.2097, 0.8571], ["Tl", "4e", 0.4029, 0.1758, 0.1094], ["Ti", "4e", 0.2088, 0.6117, 0.8788], ["S", "4e", 0.0437, 0.1763, 0.7134], ["S", "4e", 0.1782, 0.1122, 0.4618], ["S", "4e", 0.2996, 0.6682, 0.466], ["S", "4e", 0.3903, 0.5541, 0.795]], "relaxed_in": "r²SCAN+rVV10", "starting_structure": "a calculated one from the Materials Project"}, "ground_state": {"method": "r²SCAN+rVV10", "program": "dft", "energy_above_hull_meV_per_atom": 0, "magnetic_order": "none"}, "notes_on_the_results": {"notes": ["Where the asymmetry is near 1, Vzz's sign and axis say little.", "The remaining notes are on the crystal's structure and ground state.", "The ground state's band edges weren't searched for again with spin–orbit coupling, so its gap with that may be too wide."]}, "run_times": {"this_property": ["r²SCAN+rVV10 single point with electric field gradients (36 atoms, 48 k-points): 25 s on 16 vCPUs (AMD EPYC)."]}}